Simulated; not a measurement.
{"formula": "TmPdAl", "space_group": "Pnma", "property": "surface energy and work function", "of": {"face": "(1 0 1)", "termination": "TmPd, with Tm at 0.34 Å beneath it as cut"}, "method": {"name": "r²SCAN on a slab", "program": "our DFT code", "known_error": "In our r²SCAN tests, work functions were 0.2 eV too low on average and up to 0.7 (37 faces of 16 crystals), and five elements' mean surface energies within 21% of measurement; compounds' are untested."}, "notes": ["The surface stress is rough: in our test on one face of a metal, it went from 0.8 to 1.9 N/m with the mesh and the thickness.", "The slab is bare and stoichiometric. A learned potential (PET-OMat) chose its cut and starting positions, from which r²SCAN relaxed it. A reconstruction may have been missed, and no other thickness was tried.", "The remaining notes are on the crystal's structure and ground state.", "Tm is calculated as trivalent, with its 4f electrons held in the core, so their moment and levels are left out. Its PAW file is pslibrary's, regenerated with an added f projector that was set by agreement with VASP."], "caution": "The crystal's structure or ground state is in some doubt; see the notes after the results.", "structure": {"cell": {"a": 6.773, "b": 4.38, "c": 7.713}, "sites": [["Tm", "4c", 0.0331, 0.25, 0.1799], ["Pd", "4c", 0.2673, 0.25, 0.8803], ["Al", "4c", 0.1421, 0.25, 0.5611]], "relaxed_in": "r²SCAN", "starting_structure": "a calculated one from the Materials Project", "slab": {"atoms": 36, "thickness_A": 15.3, "surface_cell": {"a": 4.38, "b": 10.26, "gamma": 90.0}}}, "values": {"surface_energy_J_per_m2": 1.37, "work_function_eV": 3.26, "tensile_surface_stress_averaged_over_directions_N_per_m": 1.9, "outer_atoms_move_out_from_slab_middle_A": {"Pd": -0.22, "Tm": -0.12}}, "ground_state": {"method": "r²SCAN", "program": "our DFT code", "energy_above_hull_meV_per_atom": 0, "magnetic_order_without_4f_moments": "none"}, "notes_on_the_results": {"notes": ["The cut breaks 13.3 Tm–Al (3.24 Å), 13.3 Tm–Pd (2.80 to 3.03 Å), 13.3 Tm–Tm (3.55 to 3.56 Å) and 4.4 Pd–Al (2.60 Å) bonds per nm², for the two new faces together.", "The remaining notes are on the crystal's structure and ground state.", "Learned potentials relaxed some other structures of this formula and put them higher, and DFT didn't calculate them, so one may still be lower."]}, "run_times": {"this_property": ["The learned potential PET-OMat, first guess at the structure, which DFT may not use (12 atoms): 8 s on 4 vCPUs (AMD EPYC).", "The learned potential PET-OMat, screening and relaxations of candidate slabs, 3 runs (at most 112 atoms): from 39 s (1 face) to 4.0 min (13 faces) on 16 vCPUs (AMD EPYC), summing to 5.7 min.", "Our DFT code, r²SCAN relaxation in a fixed cell, 3 runs (cell with vacuum, 5 steps): from 25 s (24 atoms, 45 k-points) to 79 s (36 atoms, 36 k-points) on 16 vCPUs (AMD EPYC), summing to 2.4 min.", "Our DFT code, r²SCAN single point, 6 runs: from 23 s (12 atoms, 936 k-points) to 54 s (36 atoms, 78 k-points, cell with vacuum) on 16 vCPUs (AMD EPYC), summing to 3.3 min.", "Together these used 3.0 vCPU-hours.", "These runs were for 3 cuts of its faces together."]}}